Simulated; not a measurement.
{"formula": "Y2Rh5GaB2", "space_group": "P4/mbm", "property": "relaxed structure and formation energy", "method": {"name": "r²SCAN", "program": "dft", "known_error": "On alloys and other crystals with few anions or none in our tests, it missed measured formation enthalpies by 0.05 eV per atom and volumes by 1.5% on average. Its competing phases and elements may have used any of our builds. Put on one zero, their energies agreed within 0.13 meV per atom in nine of ten, but about one magnetic run in fifty ended in another state."}, "notes": ["A learned potential took the relaxation's first steps, and DFT finished it. No distortion of lower symmetry was looked for, except any that an order of spins or orbitals brings, so the crystal may be unstable against one.", "The hull is built from a list of measured and predicted phases of these elements, in the same method. Most of those were relaxed by a learned potential and then loosely by DFT, which in a few left the potential's cell as it was.", "In our tests the cohesive energies of 22 transition metals missed by 0.4 eV per atom on average, and a compound carries its elements' errors in proportion.", "The states at the Fermi level are averaged over about 0.1 eV.", "A label such as Rh1 counts that element's sites, in the structure's order.", "Our list of phases has no other structure of this formula, so none was compared."], "structure": {"cell": {"a": 9.456, "c": 3.161}, "sites": [["Y", "4g", 0.1758, 0.6758, 0], ["Rh", "2c", 0, 0.5, 0.5], ["Rh", "8j", 0.0696, 0.2194, 0.5], ["Ga", "2a", 0, 0, 0], ["B", "4g", 0.3778, 0.8778, 0]], "relaxed_in": "r²SCAN", "before_relaxation": {"source": "a calculated one from the Alexandria database", "space_group": "P4/mbm", "cell": {"a": 9.526, "c": 3.189}, "sites": [["Y", "4g", 0.1757, 0.6757, 0], ["Rh", "2c", 0, 0.5, 0.5], ["Rh", "8j", 0.0696, 0.2193, 0.5], ["Ga", "2a", 0, 0, 0], ["B", "4g", 0.3773, 0.8773, 0]]}}, "values": {"formation_energy_eV_per_atom": -0.87, "energy_above_hull_meV_per_atom": 0, "cohesive_energy_eV_per_atom": 5.94, "band_gap_eV": 0.0, "states_at_fermi_level_per_eV_per_atom": 0.3, "unenhanced_sommerfeld_coefficient_mJ_per_K2_per_mol_of_atoms": 0.71, "density_g_per_cm3": 9.21, "volume_Å3_per_atom": 14.13, "magnetic_order": "none", "dimensions_of_bonding": 3, "is_polar": false, "nearest_neighbours_Å": {"Rh–B": 2.23, "Rh–Ga": 2.69, "Y–B": 2.7}, "neighbours": {"Y": "3 B (1 at 2.70 and 2 at 2.86 Å), 10 Rh (2 at 2.83, 4 at 2.91 and 4 at 2.98 Å) and 2 Y at 3.16 Å", "Rh1": "4 B at 2.27 Å, 4 Rh at 2.73 Å and 4 Y at 2.83 Å", "Rh2": "2 B at 2.23 Å (90° apart), 2 Ga at 2.69 Å, 6 Rh at 2.73 to 3.16 Å and 4 Y (2 at 2.91 and 2 at 2.98 Å)", "Ga": "8 Rh at 2.69 Å [cube]", "B": "6 Rh (4 at 2.23 and 2 at 2.27 Å) and 3 Y (1 at 2.70 and 2 at 2.86 Å)"}, "shortest_distances_of_other_pairs_Å": {"Ga–Ga": 3.16, "Y–Ga": 3.49}, "lowest_mixture_of_other_formulas": [{"formula": "Y2Rh5B4", "space_group": "Fmmm", "share_of_atoms": 0.367, "formation_energy_eV_per_atom": -0.789, "structure_is_by_analogy": true}, {"formula": "YRh3B", "space_group": "Pm-3m", "share_of_atoms": 0.333, "formation_energy_eV_per_atom": -0.828, "structure_is_from": "the Materials Project"}, {"formula": "Y2Rh4Ga3", "space_group": "Cmce", "share_of_atoms": 0.3, "formation_energy_eV_per_atom": -0.909, "structure_is_from": "OQMD"}], "energy_above_that_mixture_meV_per_atom": -32}, "notes_on_the_results": {"notes": ["The formation energy is relative to hcp Y (ferromagnetic in r²SCAN, unlike the real metal; the moments lower that metal by about 40 meV per Y atom), fcc Rh, α-Ga and α-rhombohedral B.", "The relaxed crystal is itself among the listed phases, one from Alexandria.", "No lower state came from starting with parallel spins."]}, "run_times": {"relaxation_and_ground_state": ["The learned potential PET-MAD, first guess at the structure, which DFT may not use (20 atoms): 12 s on 4 vCPUs (AMD EPYC).", "r²SCAN single point, 4 runs (20 atoms): from 12 s (108 k-points, light settings) to 23 s (32 k-points, spin-polarised) on 4 vCPUs (Intel Xeon), summing to 76 s.", "r²SCAN single point (20 atoms, 324 k-points): 14 s on 16 vCPUs (Intel Xeon).", "r²SCAN relaxation, 2 runs (20 atoms): 15 s (126 k-points, 5 steps) and 22 s (324 k-points, 6 steps) on 16 vCPUs.", "r²SCAN single point with band energies, 4 runs (20 atoms, 144 k-points): from 8 s (bands at 33 k-points) to 23 s (bands at 108 k-points) on 16 vCPUs, summing to 61 s.", "Together these used 36 vCPU-minutes."]}}